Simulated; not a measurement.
{"conductor": "Al3Sc (L12)", "boundary": "Σ5 (310)[001] symmetric tilt boundary", "disorientation_deg": 36.9, "guest": "S in place of Al", "series": ["The resistance that guests add to the Σ5 (310)[001] symmetric tilt boundary of Al3Sc (L12)", "The resistance that S adds to conductors' grain boundaries"], "method": "Landauer transmission at zero bias between two semi-infinite perfect crystals, from plane-wave PAW DFT in our DFT code, in r²SCAN, PBEsol and LAK (the meta-GGA of Lebeda, Aschebrock and Kümmel), all on one structure. The junction's potential comes from a slab of 156 atoms, with about 15 Å or more of each crystal, k-points that span 38 Å or more, a Gaussian smearing of 0.1 eV and no search for lower electronic states. Each crystal's potential comes from a bulk run of its own. The plane waves fade out smoothly around 330 eV in r²SCAN, 300 eV in PBEsol and 570 eV in LAK. The conductance per area, G, is averaged over the electrons' energies at 300 K, with the atoms at rest, and is summed over 658 inequivalent k-points in r²SCAN, which the program refined. With G₁ and G₂ the perfect crystals' ballistic conductances, the specific resistance is 1/G − (1/G₁ + 1/G₂)/2, a formula that takes the arriving electrons' directions to be randomised. 1 fΩ m² is 10⁻¹⁵ Ω m². Those sizes and methods are of the cell with 1.89 guests per nm². The clean boundary has the same cutoffs, in its own repeat.", "structure_found_by": "The clean boundary is flat, ordered and at 0 K. 14,203 trials on interatomic potentials, ranked by the learned potential PET-MAD, proposed its forms, at the crystal's own composition. r²SCAN relaxed the best in a periodic bicrystal, whose boundaries are about 15 Å apart, and this is the lowest that ended soundly, or the simplest that ties with it. It was then set between two perfect crystals at r²SCAN's lattice, which were held at the offset of that bicrystal's grains, and r²SCAN relaxed the 21 Å between them again, in a slab with about 7 Å or more of each. At 0.95 guests per nm², a learned potential proposed the guest's sites, r²SCAN relaxed 6 of them, and the lowest sound one was taken. Each denser cell starts from that site in a smaller repeat, with no new search, so it needn't be the lowest form at its coverage, and whether it would form wasn't calculated. Every cell was relaxed as a bicrystal with guests at one of its two boundaries, whose grains could part and slide, and then between perfect crystals as the clean one was. The guests are an ordered array, and not a random one. The dilute guest had no moment over 0.1 μB, so no cell has spin.", "tests": "On 15 ordered grain boundaries in 11 conductors, 25 Å of each crystal in the slab changed the resistance by at most 0.5%. Relaxing a region about 10 Å thicker around each of those boundaries changed its resistance by at most 2%. As a second code, SIESTA with TBtrans repeated 200 of our smaller ordered boundaries in PBEsol, on the same structures and by the same formula. Of those, 95 had a guest, and 183 were drawn at random. It gave no result on 2 more. Our DFT code's whole resistance differed from SIESTA's by a median 1.3%, and by at most 20%. In seven null tests, in which the guest was the host's own atom in a shaken supercell, the resistance came within 1.5% of the clean boundary's, and our margin for a real change is twice that. Without the refined run, what the guests add in the main method moved by a median 0.2% of the clean boundary's resistance, and by at most 3%, in 51 cells of 19 cases. A null test at copper's coherent twin was then 3.6% off, so without that run the margin is 7% at a boundary that reflects under a tenth.", "lab_check": "We found no usable measurement of what a known amount of an impurity adds to a boundary's resistance. On elemental metals' clean boundaries this method missed its lab check, as in earlier studies, since real polycrystals resisted up to several times as much.", "the_dilute_site": {"about": "In r²SCAN, PBEsol and RPBE, on r²SCAN's structures, scaled to each method's lattice, at a fixed length and at 0 K. A negative energy favours the boundary over the guest's lowest such site in the bulk. In 20 tests, twice the area moved such an energy by about 0.04 eV on average (3 to 6% of the mean size), and by 0.2 eV at most. The lab check above isn't of these energies.", "sort": "in place of Al", "distance_from_the_boundary's_plane_A": 0.97, "segregation_energy_eV": {"r²SCAN": -1.93, "PBEsol": -1.78, "RPBE": -1.7}}, "by_coverage": [{"guests_per_nm2": 0.95, "guests'_spacing_along_their_rows_and_between_those_A": [8.2, 12.9], "doubts": ["Some of these results are doubtful; see the notes after them."], "results": {"r²SCAN": {"specific_resistance_fOhm_m2": 2.12, "conductance_per_fOhm_m2": 0.26, "perfect_crystal's_ballistic_conductance_per_fOhm_m2": 0.579, "percent_of_channels_reflected": 55.1, "program's_estimate_of_the_k_sum's_error_in_the_conductance_percent": 0.7}, "PBEsol": {"specific_resistance_fOhm_m2": 2.07, "conductance_per_fOhm_m2": 0.264, "perfect_crystal's_ballistic_conductance_per_fOhm_m2": 0.581, "percent_of_channels_reflected": 54.6, "program's_estimate_of_the_k_sum's_error_in_the_conductance_percent": 0.6}, "LAK": {"specific_resistance_fOhm_m2": 2.14, "conductance_per_fOhm_m2": 0.258, "perfect_crystal's_ballistic_conductance_per_fOhm_m2": 0.577, "percent_of_channels_reflected": 55.3, "program's_estimate_of_the_k_sum's_error_in_the_conductance_percent": 0.7}}, "clean_boundary's_specific_resistance_fOhm_m2": {"r²SCAN": 1.79, "PBEsol": 1.76, "LAK": 1.81}, "added_resistance_fOhm_m2": {"r²SCAN": 0.33, "PBEsol": 0.31, "LAK": 0.33}, "added_as_percent_of_the_clean": {"r²SCAN": 18, "PBEsol": 18, "LAK": 18}, "agreement": "All 3 methods with a value have it raise the resistance, by 18%.", "in_r²SCAN": {"guest's_neighbours_within_1.25_times_its_shortest_bonds_A": {"Al": [2.29, 2.98], "Sc": [2.58, 2.58, 2.59, 2.59]}, "widening_over_the_clean_boundary_A": 0.05, "grains'_slide_from_the_start_A": 0.03, "largest_change_in_a_distance_under_3.5_A_from_the_start_A": 0.02, "guest's_Bader_charge_e": "left out, as the program doubted its basins"}, "notes_on_the_results": {"doubts": ["In r²SCAN and PBEsol and LAK this cell or the clean one lacks the second, refined self-consistent run, so their difference is less sure."]}}, {"guests_per_nm2": 1.89, "guests'_spacing_along_their_rows_and_between_those_A": [4.1, 12.9], "doubts": ["Some of these results are doubtful; see the notes after them."], "results": {"r²SCAN": {"specific_resistance_fOhm_m2": 2.27, "conductance_per_fOhm_m2": 0.2498, "perfect_crystal's_ballistic_conductance_per_fOhm_m2": 0.578, "percent_of_channels_reflected": 56.8, "program's_estimate_of_the_k_sum's_error_in_the_conductance_percent": 0.7}, "PBEsol": {"specific_resistance_fOhm_m2": 2.23, "conductance_per_fOhm_m2": 0.2532, "perfect_crystal's_ballistic_conductance_per_fOhm_m2": 0.581, "percent_of_channels_reflected": 56.4, "program's_estimate_of_the_k_sum's_error_in_the_conductance_percent": 0.7}, "LAK": {"specific_resistance_fOhm_m2": 2.31, "conductance_per_fOhm_m2": 0.2476, "perfect_crystal's_ballistic_conductance_per_fOhm_m2": 0.577, "percent_of_channels_reflected": 57.1, "program's_estimate_of_the_k_sum's_error_in_the_conductance_percent": 0.7}}, "clean_boundary's_specific_resistance_fOhm_m2": {"r²SCAN": 1.79, "PBEsol": 1.76, "LAK": 1.81}, "added_resistance_fOhm_m2": {"r²SCAN": 0.48, "PBEsol": 0.47, "LAK": 0.5}, "added_as_percent_of_the_clean": {"r²SCAN": 27, "PBEsol": 27, "LAK": 27}, "agreement": "All 3 methods with a value have it raise the resistance, by 27%.", "in_r²SCAN": {"guest's_neighbours_within_1.25_times_its_shortest_bonds_A": {"Al": [2.29, 2.97], "Sc": [2.64, 2.64, 2.64, 2.64]}, "widening_over_the_clean_boundary_A": 0.11, "grains'_slide_from_the_start_A": 0.14, "largest_change_in_a_distance_under_3.5_A_from_the_start_A": 0.15, "guest's_Bader_charge_e": "left out, as the program doubted its basins"}, "notes_on_the_results": {"doubts": ["In r²SCAN and PBEsol and LAK this cell or the clean one lacks the second, refined self-consistent run, so their difference is less sure."]}}], "the_boundary": {"about": "In r²SCAN, for the clean boundary in the periodic bicrystal. A bond joins unlike atoms within 3.61 Å. An atom is disturbed if its neighbours lie, as a root mean square, over a tenth of the shortest bond from their places in either grain.", "lattice_constants_A": [4.087, 4.087, 4.087], "energy_J_m2": 0.948, "excess_volume_A3_per_A2": 0.36, "repeat's_area_A2": 52.8, "the_boundary's_plane_is": "no mirror or glide plane", "disturbed_atoms_per_nm2": 36.0, "net_bonds_missing_per_nm2": 7.6, "shortest_distances_A": {"bicrystal": {"Al–Al": 2.54, "Al–Sc": 2.85, "Sc–Sc": 3.39}, "bulk": {"Al–Al": 2.89, "Al–Sc": 2.89, "Sc–Sc": 4.09}}}, "structure_at_1.89_guests_per_nm2": {"guest's_place_among_the_atoms_between_counted_from_0": 28, "repeat_in_the_plane_A": [[4.0866, 0.0, 0.0], [0.0, 12.923, 0.0]], "lower_crystal": {"fills_the_heights_below_A": 4.189, "vectors_A": [[4.0866, 0.0, 0.0], [0.0, 12.923, 0.0], [0.0, -3.8769, 1.2923]], "atoms_A": [["Sc", 3.065, 3.492, 4.512], ["Al", 5.108, 1.553, 5.158], ["Al", 5.108, 4.138, 6.451], ["Al", 3.065, 2.2, 7.097]]}, "atoms_between_A": [["Al", 3.065, 9.953, 4.514], ["Sc", 3.065, 3.496, 4.519], ["Al", 1.022, 8.011, 5.167], ["Al", 1.022, 1.562, 5.164], ["Al", 3.065, 6.076, 5.82], ["Sc", 3.065, 12.553, 5.8], ["Al", 1.022, 4.149, 6.466], ["Al", 1.022, 10.605, 6.439], ["Al", 3.065, 2.213, 7.106], ["Sc", 3.065, 8.65, 7.122], ["Al", 1.022, 0.275, 7.734], ["Al", 1.022, 6.713, 7.77], ["Al", 3.065, 11.268, 8.354], ["Sc", 3.065, 4.776, 8.421], ["Al", 1.022, 9.344, 8.992], ["Al", 1.022, 2.853, 9.092], ["Sc", 3.065, 0.906, 9.673], ["Al", 3.065, 7.341, 9.772], ["Al", 1.022, 11.924, 10.311], ["Al", 1.022, 5.431, 10.394], ["Sc", 3.065, 10.006, 10.875], ["Al", 3.065, 3.44, 11.055], ["Al", 1.022, 8.127, 11.537], ["Al", 1.022, 1.523, 11.689], ["Al", 3.065, 12.493, 12.345], ["Sc", 3.065, 6.049, 12.506], ["Al", 1.022, 3.979, 12.743], ["Al", 1.022, 10.654, 12.816], ["S", 1.022, 7.259, 13.657], ["Sc", 3.065, 2.213, 13.887], ["Al", 1.022, 0.14, 14.076], ["Sc", 3.065, 8.824, 14.229], ["Al", 1.021, 4.193, 15.329], ["Al", 1.022, 10.625, 15.502], ["Al", 3.065, 12.528, 15.862], ["Al", 3.065, 6.097, 15.956], ["Al", 1.022, 8.016, 16.525], ["Sc", 1.022, 1.527, 16.592], ["Al", 3.065, 3.49, 17.086], ["Al", 3.065, 9.864, 17.162], ["Al", 1.022, 11.863, 17.903], ["Sc", 1.022, 5.434, 17.913], ["Al", 3.065, 0.886, 18.501], ["Al", 3.065, 7.359, 18.534], ["Al", 1.022, 2.832, 19.145], ["Sc", 1.022, 9.287, 19.215], ["Al", 3.065, 11.239, 19.806], ["Al", 3.065, 4.766, 19.816], ["Sc", 1.022, 0.248, 20.45], ["Al", 1.022, 6.707, 20.482], ["Al", 3.065, 2.182, 21.104], ["Al", 3.065, 8.641, 21.128], ["Al", 1.022, 10.593, 21.771], ["Sc", 1.022, 4.114, 21.755], ["Al", 3.065, 12.528, 22.411], ["Al", 3.065, 6.053, 22.411], ["Al", 1.022, 1.538, 23.057], ["Sc", 1.022, 8.004, 23.066], ["Al", 3.065, 3.472, 23.705], ["Al", 3.065, 9.939, 23.714], ["Al", 1.022, 5.405, 24.35], ["Sc", 1.022, 11.876, 24.358], ["Al", 3.065, 7.343, 25.0], ["Al", 3.065, 0.89, 24.994]], "upper_crystal": {"fills_the_heights_above_A": 25.33, "vectors_A": [[-4.0866, 0.0, 0.0], [0.0, -12.923, 0.0], [0.0, 3.8769, 1.2923]], "atoms_A": [["Sc", 1.022, 4.115, 21.776], ["Al", -1.022, 6.053, 22.422], ["Al", -1.022, 3.469, 23.715], ["Al", 1.022, 5.407, 24.361]]}}, "run_times": ["r²SCAN relaxation between two leads, in our DFT code (108 atoms): 12 s on one H200.", "r²SCAN relaxation of a bicrystal and its third vector, in our DFT code, 4 runs (88 to 176 atoms): 22 to 174 s each on 32 vCPUs (AMD EPYC, AMD EPYC 9755, Intel Xeon).", "r²SCAN relaxation between two leads, in our DFT code, 2 runs (108 to 216 atoms): 51 to 349 s each on 32 vCPUs (AMD EPYC, AMD EPYC 9755).", "r²SCAN transmission in our DFT code (312 atoms): 196 s on one H100.", "PBEsol transmission in our DFT code (312 atoms): 196 s on one H100.", "LAK transmission in our DFT code, 2 runs (156 to 312 atoms): 126 to 412 s each on one H100.", "r²SCAN transmission in our DFT code, 2 runs (156 atoms): 1,084 to 1,113 s each on 32 vCPUs (AMD EPYC, AMD EPYC 9755).", "PBEsol transmission in our DFT code, 2 runs (156 atoms): 953 to 1,074 s each on 32 vCPUs (AMD EPYC, AMD EPYC 9755).", "LAK transmission in our DFT code (156 atoms): 4,364 s on 32 vCPUs (AMD EPYC 9755)."]}